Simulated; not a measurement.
{"formula": "Ba6Rh2P", "space_group": "C2/m", "property": "magnetic ground state among collinear orders", "method": {"name": "r²SCAN+rVV10", "program": "dft", "known_error": "On metals with no moment on V to Ni or in an f shell in our tests, it told rightly whether a magnet has a net moment or is an antiferromagnet in 4 of 7, gave moments to 7 of 18 that have no magnetic order, and made weak magnets' moments several times too large. Its competing phases and elements may have used any of our builds. Put on one zero, their energies agreed within 0.13 meV per atom in nine of ten, but about one magnetic run in fifty ended in another state."}, "notes": ["The moments are spins alone, and a site's is that within a sphere whose radius is about 0.4 of its atom's shortest bond.", "The polarisation is averaged over about 0.1 eV."], "caution": "Some of these results are doubtful; see the notes after them.", "values": {"magnetic_order": "ferromagnetic", "kind_of_order_is_decided_in_this_method": false, "net_moment_μB_per_formula_unit": 0.39, "magnetisation_T": 0.014, "site_moments_μB": {"Rh": [0.03, -0.03]}, "spin_polarisation_at_fermi_level_percent": 16, "list_of_orders": [{"order": "parallel spins", "energy_meV_per_magnetic_atom": -10.7}, {"order": "no moments", "energy_meV_per_magnetic_atom": 0}]}, "structure": {"cell": {"a": 17.209, "b": 5.269, "c": 7.666, "beta": 110.77}, "sites": [["Ba", "4i", 0.1686, 0, -0.125], ["Ba", "4i", 0.1688, 0, 0.377], ["Ba", "4i", 0.4998, 0, 0.7449], ["Rh", "4i", 0.335, 0, 0.3404], ["P", "2a", 0, 0, 0]], "relaxed_in": "r²SCAN+rVV10", "starting_structure": "a calculated one from the Alexandria database"}, "ground_state": {"method": "r²SCAN+rVV10", "program": "dft", "energy_above_hull_meV_per_atom": 31}, "notes_on_the_results": {"notes": ["By their coarse meshes of k-points, the list's energies can be several meV off.", "The crystal's relaxation moved far from the starting structure.", "The crystal's strongest bonds, judged by their lengths, formed layers before its relaxation, and now form a three-dimensional network.", "The magnetic order is undecided, since a rougher run with opposed spins, which are slight within the atomic spheres, ended near or below parallel spins and wasn't followed up. The values are for the lowest of the other states. DFT often gives a metal weak moments that the real one lacks, so this one's may not be real.", "No state is clearly lower than this one, of those found from eight collinear starts. The list's distances and energies, per Rh, are from rougher runs with fewer k-points, on the structure relaxed from parallel spins. With the two compared states relaxed and with the full k-points, the best other state lies 12.5 meV per Rh higher. Most of the moment lies outside the spheres of the atoms that count as magnetic, so these energies aren't couplings between those atoms' spins. One rougher run, whose opposed spins are slight within the atomic spheres, ended 2.2 meV per Rh above parallel spins, and isn't counted among the other states. So parallel spins may lead by less or not at all.", "The electrons can settle in several states here, whose bands differ. The runs for the bands were checked against the state that gives the energy, by their energy and their gap on its k-mesh.", "A further start on the same structure and k-points, with the DFT code's light search for a lower state, ended at the same energy, as far as two builds can be compared. That search tries few states, and is no full test of this one's stability, so there may be a lower one, with other bands."]}}